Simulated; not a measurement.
{"subject": "Diffusion of one P adatom on monolayer 1T-PtSe₂", "series": ["Adatoms on monolayer 1T-PtSe₂, in which the adatom changes", "P adatoms on free-standing monolayers, in which the monolayer changes"], "substrate": "The cell has Pt₁₆Se₃₂ and one adatom, in 14.74 × 14.74 Å at 60°, and is 18.2 Å high. The sheet is free-standing, with no atom held, and its unstrained r²SCAN+rVV10 lattice constant is 3.684 Å. The clean slab was relaxed in each semilocal method, also from one random shake, which found nothing lower by over 0.02 eV.", "method": {"r²SCAN+rVV10": "Plane-wave PAW in the DFT code, with a cutoff of 570 eV (the middle of a smooth one), 2 × 2 k-points centred on Γ, Gaussian smearing of 0.01 eV extrapolated to zero, and a dipole correction. Spin is collinear, with a free moment. Each site and saddle is converged to 0.03 eV/Å on DFT's own forces, and each saddle's DFT curvature along its path is negative or nearly zero, unless a doubt says otherwise. Forces had an SCF tolerance of 1e-6 eV an atom, which is looser than the default. Each energy had the default, and the program's search for lower electronic states.", "rev-vdW-DF2": "Converged in the same way at its own lattice constant (+0.9%), with a cutoff of 420 eV. r²SCAN+rVV10's points didn't give its barriers, so it had a search of its own, from those paths.", "PBEsol": "Converged in the same way at its own lattice constant (+0.4%), with a cutoff of 420 eV. r²SCAN+rVV10's points didn't give its barriers, so it had a search of its own, from those paths.", "HSE06+D3(BJ)": "Single points on r²SCAN+rVV10's structures, at 420 eV, with the search for lower electronic states. D3 has its published weights, under which its coefficients can jump along a path, so the barriers are HSE06's without it. Only each route's highest saddle was repeated.", "search": "The learned potential PET-MAD-S v1.6.0, corrected to this case's 36 r²SCAN+rVV10 points, proposed the structures. From 8 unlike places it found 5 sites and traced 8 paths between sites. Exchange with the surface's atoms isn't covered. Every energy here is DFT's, but which sites a saddle joins, and the stability of each point in other directions, rest on that corrected potential.", "left_out": "The energies have no zero-point or thermal part, and no spin–orbit coupling. The cell is neutral, and the surface has no defects but those named."}, "known_errors": ["Against 87 measured barriers on flat faces, mostly of metals, r²SCAN+rVV10's median error is 26% (0.08 eV), more often too high than too low, which misses our mark of 20%. Between cases that share an adatom or a substrate and differ by over 0.1 eV, it has the right order in 169 of 186 pairs, with a mean error of 47% of the mean difference. The measurements have errors too, and those of different laboratories sometimes differ severalfold. Only 9 of them aren't on metals (Ge(001), Si(001), TiO2(110), graphene), and there the median error is 31% (0.09 eV), or 26% in PBEsol.", "Against 26 measured adsorption energies of metal atoms, nearly all on metals, r²SCAN+rVV10's median error is 26% (0.53 eV; always guessing the measured median gives 15%), and it binds too strongly in 21. That misses our mark of 10%.", "A harder search from other starts, begun on another potential, was made for 10 random cases of this sort. It changed 1 of 8 barriers by over 0.03 eV (+0.03 eV), and 1 more had a value in only one of the searches. Rearranged structures are only met by chance, and it met one over 0.1 eV below the usual search's lowest in none of those cases. In one its lowest site was 0.4 eV (15%) higher.", "In 5 random cases on sheets, a wider cell changed barriers by a mean of 0.01 eV (2% of their mean size) and at most 0.02 eV, and adsorption energies by a mean of 0.03 eV (1% of their mean size) and at most 0.08 eV. In 1 case the larger cell gave no barrier."], "meanings": "An adsorption energy is from the clean slab and the free atom, and is negative where the atom binds. A barrier for hopping is the highest saddle on the lowest route that was found from the adatom's lowest site to a copy of it, less that site's energy. A structure counts as rearranged, and not as a site, if an atom of the slab has left its place, or if the adatom lies over 2 Å below where it would touch the slab from above (by covalent radii).", "doubts": ["Some of these results are doubtful; see the notes after them."], "energies_eV": {"barrier for hopping, in the easiest direction": {"r²SCAN+rVV10": 1.129, "rev-vdW-DF2": 1.015, "PBEsol": 1.083, "HSE06": 1.181}, "adsorption energy": {"r²SCAN+rVV10": -1.841, "rev-vdW-DF2": -2.057, "PBEsol": -2.33, "HSE06+D3(BJ)": -2.034}}, "agreement_between_methods": ["The barrier for hopping spans 0.166 eV among these 4 methods, or 15% of their mean size.", "The adsorption energy spans 0.489 eV among these 4 methods, or 24% of their mean size.", "They agree on the sign of each energy that more than one of them gives."], "routes_in_r²SCAN+rVV10": {"barrier for hopping, in the easiest direction": "Routes of this height span the whole plane. On the corrected potential one of them has 4 moves, of 1.4, 1.5, 1.5 and 1.4 Å, and advances by (-1.8, -3.2) Å."}, "sites_and_saddles_in_r²SCAN+rVV10": {"lowest site": {"nearest_neighbours_A": "1 Se at 2.21, 1 Pt at 2.29", "height_over_the_clean_slab's_outermost_atom_A": 0.99, "most_displaced_atom_of_the_slab": "Se, by 0.95 Å, with its neighbours 1 P at 2.21, 2 Pt at 2.51 Å", "adatom's_Bader_charge_e": 0.26, "adatom's_Hirshfeld_moment_muB": 0.56, "cell's_moment_muB": 1.0, "highest_filled_and_lowest_empty_level_at_the_sampled_k_points_from_the_vacuum_eV": {"r²SCAN+rVV10": [-5.69, -4.92], "HSE06+D3(BJ)": [-5.88, -4.69]}, "atoms_around_the_adatom_A": "P 0.00 0.00 0.00; Se 1.87 1.08 -0.49; Pt -0.84 -0.48 -2.08; Se -0.81 -2.70 -0.93; Se -2.74 0.65 -0.93; Pt 3.08 -0.34 -2.17; Pt 1.24 2.84 -2.16; Se 1.12 -1.34 -3.37; Se -0.60 1.64 -3.37; Se 3.03 -2.52 -0.91; Se -0.68 3.89 -0.91"}, "saddle of the hop": {"energy_over_the_lowest_site_eV": 1.129, "place": "0.9 Å from a bond's middle", "nearest_neighbours_A": "1 Se at 2.29, 1 Se at 2.31, 1 Pt at 2.90", "height_over_the_clean_slab's_outermost_atom_A": 1.52, "most_displaced_atom_of_the_slab": "Se, by 0.32 Å", "adatom's_Bader_charge_e": 0.14, "adatom's_Hirshfeld_moment_muB": 0.23, "cell's_moment_muB": 1.0, "highest_filled_and_lowest_empty_level_at_the_sampled_k_points_from_the_vacuum_eV": {"r²SCAN+rVV10": [-4.91, -4.72], "HSE06+D3(BJ)": [-5.08, -4.51]}, "adatom's_rough_share_of_the_motion_along_the_path": 0.47, "atoms_around_the_adatom_A": "P 0.00 0.00 0.00; Se -0.76 -1.72 -1.31; Se 1.04 1.59 -1.31; Pt -0.85 0.64 -2.70; Se -2.74 1.74 -1.47; Se 2.90 -1.56 -1.47; Pt 1.04 -2.59 -2.79; Pt 2.86 0.59 -2.75; Se 0.99 -0.44 -4.05"}, "other site 1": {"energy_over_the_lowest_site_eV": 1.061, "place": "0.8 Å from the site above a chalcogen of the lower plane", "nearest_neighbours_A": "2 Se at 2.32", "height_over_the_clean_slab's_outermost_atom_A": 1.66, "most_displaced_atom_of_the_slab": "Se, by 0.19 Å", "adatom's_Bader_charge_e": 0.11, "adatom's_Hirshfeld_moment_muB": 0.34, "cell's_moment_muB": 1.0, "atoms_around_the_adatom_A": "P 0.00 0.00 0.00; Se 1.71 -0.19 -1.55; Se -1.72 -0.19 -1.55; Pt 0.00 -1.33 -3.00; Se 0.00 2.99 -1.65; Se 0.00 -3.47 -1.67; Pt 1.82 1.89 -2.95; Pt -1.83 1.89 -2.95"}}, "in_the_other_searches": {"rev-vdW-DF2": {"lowest site": {"nearest_neighbours_A": "1 Se at 2.24, 1 Pt at 2.31", "size_of_the_adatom's_moment_muB": 0.49}, "saddle of the easiest hop": {"place": "the site above a chalcogen of the lower plane", "nearest_neighbours_A": "1 Se at 2.39, 2 Se at 2.43", "size_of_the_adatom's_moment_muB": 0.16}}, "PBEsol": {"lowest site": {"nearest_neighbours_A": "1 Se at 2.23, 1 Pt at 2.29", "size_of_the_adatom's_moment_muB": 0.47}, "saddle of the easiest hop": {"place": "0.3 Å from the site above a chalcogen of the lower plane", "nearest_neighbours_A": "2 Se at 2.33", "size_of_the_adatom's_moment_muB": 0.36}}}, "clean_surface": {"band_edges_on_a_Γ_centred_3x3_mesh_from_the_vacuum_eV": {"r²SCAN+rVV10": [-5.95, -4.36], "HSE06+D3(BJ)": [-6.08, -4.12]}, "the_same_at_the_k_points_of_the_adatom's_runs,_which_can_miss_the_edges": {"r²SCAN+rVV10": [-5.95, -4.35], "HSE06+D3(BJ)": [-6.08, -4.12]}}, "free_atom": {"moment_muB": {"r²SCAN+rVV10": 3.0, "rev-vdW-DF2": 3.0, "PBEsol": 3.0, "HSE06+D3(BJ)": 3.0}}, "notes_on_the_results": {"doubts": ["The search met a structure in which the atom has gone beneath the surface, or displaced or reacted with its atoms, and which is 1.09 eV lower in rev-vdW-DF2 and 1.01 eV lower in PBEsol. So any barriers are those of a metastable adatom, and the barrier to that structure, which wasn't calculated, may be lower.", "In rev-vdW-DF2 a path between sites that is lower than the hop leads down into a rearranged structure, on the corrected potential. It wasn't counted as a hop, so the atom may well sink or react before it hops, and no rates are given.", "For the saddle of the hop, the program warned in rev-vdW-DF2 that it couldn't confirm the electronic state as the lowest."]}, "run_times": ["r²SCAN+rVV10 scan of a sheet's lattice constant in the DFT code (3 atoms): 21 s on 8 vCPUs (AMD EPYC).", "r²SCAN+rVV10 relaxation of a clean slab (48 atoms): 189 s on 16 vCPUs (AMD EPYC).", "search for sites and paths on the learned potential PET-MAD-S v1.6.0 (49 atoms): 118 s on 8 vCPUs (Intel Xeon).", "r²SCAN+rVV10 single points that steer the search in the DFT code, 8 runs (49 atoms): 14 to 29 s each on one H100.", "search for sites and paths on the learned potential PET-MAD-S v1.6.0, corrected to the DFT points so far, 12 runs (49 atoms): 210 to 1,224 s each on 8 vCPUs (AMD EPYC, Intel Xeon).", "r²SCAN+rVV10 points that settle a minimum, and its search for lower states, in the DFT code, 2 runs (49 atoms): 43 to 50 s each on one H100.", "r²SCAN+rVV10 points that settle a saddle, and its search for lower states, in the DFT code, 2 runs (49 atoms): 67 to 158 s each on one H100.", "r²SCAN+rVV10 single point of a clean slab, with the search for lower states, in the DFT code (48 atoms): 529 s on 16 vCPUs (Intel Xeon).", "r²SCAN+rVV10 states of a free atom in the DFT code (1 atoms): 82 s on 8 vCPUs (Intel Xeon).", "r²SCAN+rVV10 single point of a clean slab, for its band edges, in the DFT code (48 atoms): 19 s on 32 vCPUs (Intel Xeon).", "rev-vdW-DF2 scan of a sheet's lattice constant in the DFT code (3 atoms): 20 s on 8 vCPUs (AMD EPYC).", "rev-vdW-DF2 relaxation of a clean slab, 2 runs (48 atoms): 35 to 145 s each on 16 vCPUs (Intel Xeon, Intel Xeon Platinum 8488C).", "rev-vdW-DF2 single point of a clean slab, with the search for lower states, in the DFT code (48 atoms): 95 s on 16 vCPUs (Intel Xeon).", "rev-vdW-DF2 states of a free atom in the DFT code (1 atoms): 26 s on 8 vCPUs (AMD EPYC).", "rev-vdW-DF2 points that settle a minimum, and its search for lower states, in the DFT code, 3 runs (49 atoms): 31 to 42 s each on one H100.", "rev-vdW-DF2 points that settle a saddle, and its search for lower states, in the DFT code, 6 runs (49 atoms): 38 to 105 s each on one H100.", "rev-vdW-DF2 single points that steer the search in the DFT code, 5 runs (49 atoms): 12 to 27 s each on one H100.", "PBEsol scan of a sheet's lattice constant in the DFT code (3 atoms): 13 s on 8 vCPUs (AMD EPYC).", "PBEsol relaxation of a clean slab, 2 runs (48 atoms): 21 to 378 s each on 16 vCPUs (AMD EPYC, Intel Xeon).", "PBEsol single point of a clean slab, with the search for lower states, in the DFT code (48 atoms): 104 s on 16 vCPUs (Intel Xeon).", "PBEsol states of a free atom in the DFT code (1 atoms): 12 s on 8 vCPUs (AMD EPYC).", "PBEsol points that settle a minimum, and its search for lower states, in the DFT code, 4 runs (49 atoms): 29 to 43 s each on one H100.", "PBEsol points that settle a saddle, and its search for lower states, in the DFT code, 4 runs (49 atoms): 46 to 92 s each on one H100.", "PBEsol single points that steer the search in the DFT code, 5 runs (49 atoms): 12 to 28 s each on one H100.", "HSE06+D3(BJ) single point of a clean slab, with the search for lower states, in the DFT code (48 atoms): 36 s on one H100.", "HSE06+D3(BJ) states of a free atom in the DFT code (1 atoms): 20 s on 8 vCPUs (AMD EPYC).", "HSE06+D3(BJ) single point of a clean slab, for its band edges, in the DFT code (48 atoms): 9 s on one H100.", "HSE06+D3(BJ) single points, with the search for lower states, in the DFT code (49 atoms): 80 s on one H100."]}